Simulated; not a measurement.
{"formula": "SrCuH2F8", "space_group": "P-1", "property": "effective masses", "method": {"name": "r²SCAN without spin–orbit coupling or phonons, as the bare bands' conductivity masses, averaged over each edge's carriers at 300 K", "program": "The DFT code and BoltzTraP2 26.3.1"}, "notes": ["A carrier's mass is the harmonic mean over directions.", "The distance to the next band is the least at one k-point, among the states within 0.1 eV of the edge.", "The moments are held in their order, which a real crystal may have lost at 300 K. Another order, even of nearly the same energy, can halve or double a heavy mass.", "Values are capped at 50 mₑ. A heavier mass is only rough, and the interpolation's noise can make it far too light.", "The remaining notes are on the crystal's structure and ground state.", "r²SCAN can choose the wrong magnetic order, or give one to a crystal that really has none."], "caution": "Some of these results are doubtful; see the notes after them.", "structure": {"cell": {"a": 5.288, "b": 4.855, "c": 5.558, "alpha": 90.41, "beta": 97.69, "gamma": 101.89}, "sites": [["Sr", "1a", 0, 0, 0], ["Cu", "1f", -0.5, 0, 0.5], ["H", "2i", 0.3596, 0.6138, 0.8199], ["F", "2i", 0.4038, 0.2758, 0.2793], ["F", "2i", 0.1894, 0.7921, 0.3971], ["F", "2i", 0.3674, 0.1361, 0.7433], ["F", "2i", 0.1986, 0.572, 0.8942]], "relaxed_in": "r²SCAN", "starting_structure": "a calculated one from the Alexandria database"}, "values": {"electron_mass_mₑ": 27, "electron_masses_by_direction_mₑ": {"at 5° from [10−1]": 11, "at 15° from [111]": "over 50", "at 7° from [1−11]": "over 50"}, "electron_density_of_states_mass_mₑ": 17, "effective_density_of_conduction_states_at_300_K_per_cm3": 1.7e+21, "distance_to_the_next_conduction_band_of_its_spin_eV": 0.54, "hole_mass_mₑ": "over 50", "hole_masses_by_direction_mₑ": {"at 15° from [01−1]": 29, "at 15° from [1−10]": "over 50", "at 14° from [111]": "over 50"}, "hole_density_of_states_mass_mₑ": 22, "effective_density_of_valence_states_at_300_K_per_cm3": 2.6e+21, "distance_to_the_next_valence_band_of_its_spin_eV": 0.52}, "ground_state": {"method": "r²SCAN", "program": "dft", "energy_above_hull_meV_per_atom": 26, "magnetic_order": "antiferromagnetic", "kind_of_order_is_decided_in_this_method": false}, "notes_on_the_results": {"notes": ["Electrons: 10.6 mₑ at 5° from [10−1], 69 at 15° from [111] and 500 at 7° from [1−11], with a harmonic mean of 27.1. Their density-of-states mass, with all bands and valleys, is 16.8 mₑ. At the edge's own wavevector, the next band of its spin lies 0.56 eV higher. Among the states within 0.1 eV of the edge, that vertical distance falls to about 0.54 eV.", "Holes: 28.8 mₑ at 15° from [01−1], 63 at 15° from [1−10] and 190 at 14° from [111], with a harmonic mean of 54. Their density-of-states mass, with all bands and valleys, is 22.0 mₑ. At the edge's own wavevector, the next band of its spin lies 0.62 eV lower. Among the states within 0.1 eV of the edge, that vertical distance falls to about 0.52 eV.", "The gap of these bands, 0.86 eV, is well under HSE06's, 2.47, but HSE06 can overstate the gaps of such compounds, so either may be the nearer.", "The magnetic cell is twice as large as the crystal's primitive cell. That folds the bands, so the next band can be the same one, brought from another wavevector.", "The remaining notes are on the crystal's structure and ground state.", "The magnetic order is undecided, since the lowest states are too close to rank with confidence.", "The gap depends on the order: in r²SCAN and on the same k-points, another state, with a net moment of 1.0 μB per formula unit, has a gap that is 0.07 eV narrower.", "Without a U, the gap in r²SCAN of a compound with moments on an open d shell can be several times too narrow."], "on_the_method": {"known_error": "We have no test on magnets or on bands as narrow as its electrons' and holes', whose masses depend strongly on the functional, and whose real carriers often hop as small polarons."}}, "run_times": {"this_property": ["r²SCAN single point with band energies, 5 runs (24 atoms, 144 k-points, spin-polarised): from 11 s (bands at 1 k-point) to 39 s (bands at 320 k-points) on 16 vCPUs (AMD EPYC), summing to 2.2 min.", "BoltzTraP2, band interpolation and Boltzmann transport (24 atoms, 4 bands, 211 irreducible k-points): 3 s on 4 vCPUs (AMD EPYC).", "Together these used 35 vCPU-minutes."]}}